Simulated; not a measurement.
{"formula": "Y2Se3", "space_group": "Fddd", "property": "large polarons", "method": {"name": "r²SCAN+rVV10, by Fröhlich's model and Feynman's solution of it, from the band masses, the Born charges and the vibrations at Γ, with the response to a field in r²SCAN", "program": "dft", "known_error": "In our tests on six simple semiconductors and halides, the electrons' coupling lay within 20% of the value that follows from measurements in five (listed by Devreese, arXiv:cond-mat/0004497) and was half of it in CuCl (whose measured phonon we took from memory), and holes, edges of d or f bands and compounds of Pb, Bi or Po weren't tested."}, "notes": ["Spin–orbit coupling is left out. Where an edge is made of the levels of Se, other than s levels, it can change that carrier's mass severalfold, and the other values change with the mass.", "Masses are in electron masses, at the polar phonons' energy from each band edge, and α is the Fröhlich coupling. The model leaves out short-range forces, which can trap a carrier whatever its α.", "Here k is in the reciprocal vectors of the cell that is given.", "The remaining notes are on the crystal's structure and ground state.", "The gap in r²SCAN+rVV10 is typically 20 to 30% too narrow, by our tests."], "structure": {"origin_choice": 2, "cell": {"a": 8.176, "b": 11.46, "c": 24.404}, "sites": [["Y", "16g", 0.125, 0.125, 0.0409], ["Y", "16g", 0.125, 0.125, 0.3779], ["Se", "16e", 0.368, 0.125, 0.125], ["Se", "32h", 0.1178, 0.3729, 0.2063]], "relaxed_in": "r²SCAN+rVV10", "starting_structure": "a calculated one from the Materials Project"}, "values": {"electron_frohlich_coupling": null, "electron_polaron_binding_meV": null, "electron_polaron_mass_m_e": null, "hole_frohlich_coupling": 1.66, "hole_polaron_binding_meV": 50, "hole_polaron_mass_m_e": 1.2, "mean_longitudinal_polar_phonon_meV": 29}, "ground_state": {"method": "r²SCAN+rVV10", "program": "dft", "energy_above_hull_meV_per_atom": 0, "magnetic_order": "none"}, "notes_on_the_results": {"notes": ["ε∞ is 6.32 and ε₀ is 14.7, and 1/ε∞ − 1/ε₀, as a mean over directions, is 0.0904. The longitudinal polar modes that screen most lie between 25 and 31 meV.", "Electrons, at the zone-boundary point k = (0, 1, 0): the conductivity mass is 0.36, and α uses ⟨√m⟩² = 0.46, over 2 bands. Summed over the polar modes, α is 1.32, and with a mean phonon of 29 meV the length √(ħ/2mω) is 16.8 Å. The polaron is bound by 39.5 meV, and its mass is 0.48. With the band's anisotropy, the coupling adds to the polaron's mass, to first order, as α = 1.52 would in a round band. By direction and band, the masses run from about 0.27 to 2.0 or more, so one mass stands for them only roughly. The conductivity mass and the polaron's mass are unsure, since they depend on how the band is interpolated and averaged between the calculated directions. The band is no ellipsoid, and by a rough estimate its warping could change the polaron's mass by a tenth to a fifth. None of these numbers for the electrons counts as a value, since in r²SCAN+rVV10 another valley at Γ, or a flat stretch of the band, lies within 0.05 eV of their edge, and the model leaves that out.", "Holes, at Γ: the conductivity mass is 0.86, and α uses ⟨√m⟩² = 0.72, over 3 bands. Summed over the polar modes, α is 1.66, and with a mean phonon of 29 meV the length √(ħ/2mω) is 13.4 Å. The polaron is bound by 49.7 meV, and its mass is 1.2. The bands' mixing, which is left out, would make the polaron heavier. By direction and band, the masses run from about 0.21 to 1.5 or more, so one mass stands for them only roughly.", "Each band within 0.12 eV of an edge is calculated out to 0.4 Å⁻¹ from it, and interpolated smoothly between the calculated directions. The conductivity mass is from the carriers' mean squared speed in those bands, by Boltzmann's weights. Their kT is set to two fifths of the phonons' energy, so that a parabolic band's current would be carried at that energy.", "For the coupling and the range of masses, a band is taken as a parabola in each direction, which understates α and the polaron's mass where it flattens further out. Where it doesn't reach the phonons' energy, the parabola is fitted where it comes nearest to that, and is rough. In the coupling, a split-off band counts by its Boltzmann factor at 300 K, or is left out if it's over 0.04 eV away and flat in some direction. A polaron's mass is the conductivity mass times the factor that Feynman's whole solution gives for the ellipsoid that best fits its band."]}, "run_times": {"this_property": ["r²SCAN+rVV10 finite-difference Γ-point phonons with their ground state (20 atoms, 32 k-points): 3.2 min on 16 vCPUs (AMD EPYC).", "r²SCAN DFPT permittivity and Born charges with their ground state (20 atoms, 32 k-points, further k-points of its own for the field's response): 87 s on 16 vCPUs (AMD EPYC).", "r²SCAN+rVV10 single point with band energies, 2 runs (20 atoms, 25 k-points, bands at 56 k-points): 20 to 22 s each on 16 vCPUs (AMD EPYC).", "r²SCAN+rVV10 single point with band energies, 2 runs (20 atoms, 25 k-points, bands at 4 k-points): 15 to 30 s each on 4 vCPUs (AMD EPYC).", "Together these used 89 vCPU-minutes."]}}